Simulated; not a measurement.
{"title": "Selective deposition: binding and first reactions of butanal on bare Co(0001)", "notation": "A star marks what is bound to the surface.", "series": [{"series": "Selective deposition: butanal on each surface", "what_changes": "the surface"}, {"series": "Selective deposition: each inhibitor on bare Co(0001)", "what_changes": "the inhibitor"}], "method": {"slab": "The slab was cut from the bulk crystal, with 4 atomic layers. The lowest 2 are held at the bulk's places. For this record DFT relaxed all but the 32 held atoms of the slab's 64 (Co₆₄), in a periodic cell of 9.85 by 9.85 Å at 120° (0.84 nm²) that is 27.5 Å high.", "dft": "Plane-wave PAW DFT in our DFT code, with a cutoff of 540 eV (around which the plane waves fade out), a 3×3 mesh of k-points shifted from Γ by 0.5 and 0.5 of a step, Gaussian smearing of 0.2 eV and a dipole correction. Each gas is one molecule in a box, at the same cutoff. Structures were converged on r²SCAN+rVV10's own forces, to 0.03 eV/Å unless a doubt says otherwise, by our optimiser, in which a learned potential only chooses the next point. Each energy is then a single point with a search for lower electronic states, magnetic ones included. That search keeps the slab's magnetic order.", "search_for_poses": "Poses of the whole molecule were proposed by the learned potential PET-MAD-S 1.6.0, the learned potential PET-OMat-S 1.0.0 and another learned potential, from 320 starts and by brief heating. DFT relaxed 6 of the lowest. The bound state is the lowest that stayed whole, of those and of the reactions' own starts, and a lower one may exist.", "search_for_reactions": "The sorts of reaction were chosen by rule, from the molecule's groups and the face's sites. Each was searched with the potential PET-MAD (PET-MAD-S 1.6, learned from r²SCAN without spin), with D3(BJ) added, from many docked starts at a few sites of each kind and from the lowest poses, by climbing from half-made bonds and by driving them. DFT followed the likeliest paths of the likeliest sorts, going by their tops and by how firmly their products are held. A product is its own path's, and a lower one may lie at another site. A saddle has a negative curvature in DFT, and was followed down on both sides. No barrier was searched for between the gas, the bound state and a path's own start. A lower path, or another reaction altogether, may exist.", "warnings": "The optimiser's points go through the program's interface for dynamics, which can warn of a trajectory's energy whenever the search jumps to an unrelated structure. A real change of electronic state at a given structure shows against its single point, and is then listed as a doubt.", "states": "All of these are r²SCAN+rVV10's, unless a key names another method. An atom's number is its place in the cell, and a bonded neighbour is any atom within about 1.3 times the sum of the covalent radii, which at a saddle can be a mere contact. Energies count from the surface before the step, with any arriving gas far away. An imaginary wavenumber is from DFT's curvature along a direction that the optimiser's model gave, so its size is a lower limit. Atoms' moments are Hirshfeld's. Where a molecule has no bound empty level, its LUMO is a state of its box. A d band's centre is taken from 10 eV below the Fermi level to 5 eV above. The dipole is the whole cell's, and is positive where its positive end is on top. Lists of vibrations hold the other atoms still, and so can give a smaller imaginary one. Positions are those of the molecule and the atoms that hold it, with the vacuum along +z."}, "known_errors": ["This method's transition states missed our check against measurements: r²SCAN+rVV10 put 18 of 19, mostly of small molecules on silicon and metals, lower against the gas than experiments do, and was off by 0.38 eV on average (76% of their mean size, or 3.7 decades in a rate at 250 °C), and rev-vdW-DF2 by 0.30 eV (59%). A second check judged r²SCAN+rVV10's mean errors by pass marks that we fixed beforehand. Its measurements are mostly of small molecules, and its desorptions mostly of weakly bound ones, near 200 K. The 55 free-energy barriers to desorption from metals were 22% off, mostly too high, which passes, but is no better than guessing one value for all (rev-vdW-DF2 was 30% off, mostly too low, and misses). Without Au and Ag r²SCAN+rVV10's error is 32%, which would miss. The 31 on bare oxides and graphite were 18% off, which passes (rev-vdW-DF2 was 29% off, and misses). The 20 prefactors of desorption were 1.5 decades off, mostly too high, which only just passes, but is no better than guessing one value for all. The 16 free-energy barriers to a first reaction on metals were 26% off, mostly too low, which misses (rev-vdW-DF2 was 26% off, mostly too low, and misses). The 14 free-energy barriers to a layer's decomposition on metals were 51% off, mostly too high, which misses, and is no better than guessing one value for all (rev-vdW-DF2 was 50% off, and misses). The worst was four times too high, in a perfect layer that left its fragments no free site, and 3 more layers gave no value. The 10 chances that a precursor reacts at a collision were 4.2 decades off, too high in 8, which misses, and is no better than guessing one value for all (rev-vdW-DF2 was 4.0 decades off, too high in 8, and misses). About half of those references are our estimates from the dose that saturates a face, whereas the calculation is for its best site. The 12 chances that H₂ or CH₄ reacts at a collision with a metal were 1.6 decades off, too high in 12, which passes (rev-vdW-DF2 was 1.0 decades off, too high in 10, and passes). The 43 full layers' densities were 27% off, which misses. On metals the outcome was right for 42 of 43 molecules that react on heating, and 18 of 27 that leave whole, which misses. Another 5 of its slowest cases hadn't ended. No rate was checked for a precursor of Mo, Ru or Hf, on a native oxide, or for any precursor on a layer.", "In r²SCAN+rVV10, 39 bound states moved by 0.02 eV on average (1% of the binding), and by 0.2 eV at most. The tops of 34 fastest reactions moved by 0.11 eV (11% of the barrier): four were lower by 0.1 to 0.5 eV, and three were higher, the worst by 0.8 and 1.2 eV. Once a slower reaction's top fell by 0.5 eV, which made it the fastest. Both searches share their potentials and their rules for sites, so they can miss the same path.", "Four cases with cobalt's spin, three of them on its oxide, were repeated in VASP as r²SCAN+rVV10 single points. Of their 14 energies, 12 agree within 0.03 eV (by 1% of their mean size, on average). The other two are 0.4 and 1.1 eV higher in VASP (32% and 24%), which kept another spin in the first, and probably another electronic state in the second. Two repeats on the metal didn't finish.", "Outside the rates, energies are electronic ones, extrapolated to no smearing, with no zero-point, thermal or entropy terms and no spin–orbit coupling. They hold for this slab and coverage, and the slab's size wasn't varied for this case.", "The face is one ideal slab, without steps, defects or impurities other than any that its description names, and it carries one such molecule in each cell.", "These are calculated steps on ideal slabs, and no forecast of whether or where a film grows, even where the methods agree. A rule that we built on such steps called 22 of 50 published cases of selective deposition rightly (44%), where always saying “no selectivity” gets 25."], "binding": {"value": {"quantity": "adsorption energy, which is negative where it binds. With its sign turned it's the barrier to desorption, if none lies in the way of adsorption", "eV": {"r²SCAN+rVV10": -1.34, "optB88-vdW": -1.06, "rev-vdW-DF2": -1.03, "RPBE": 0.1}}, "relaxed_poses_above_the_lowest_in_r²SCAN+rVV10_eV": "0.00, 0.04, 0.06, 0.06, 0.47, 0.53. These are the relaxations' own energies, before any search for a lower magnetic state.", "held_by": "1 bond between its C and the face's Co and 3 bonds between its O and the face's Co", "shortest_distances_Å": {"its C to the face's Co": 1.99, "its O to the face's Co": 2.01}, "its_most_stretched_bond": "C–O, by 14%", "states": {"the surface alone": {"bonded_neighbours_Å": {"Co49": "9 Co at 2.39 to 2.46", "Co53": "9 Co at 2.39 to 2.46"}, "bader_charges_e": {"Co49": -0.02, "Co53": -0.02}, "moments_muB": {"cell": 114.57, "Co49": 1.8, "Co53": 1.8}, "work_function_eV": 5.11, "d_band_centres_from_the_fermi_level_eV": {"Co49": -1.72, "Co53": -1.72}, "cell's_moment_by_method_muB": {"r²SCAN+rVV10": 114.6, "rev-vdW-DF2": 106.6, "optB88-vdW": 106.2, "RPBE": 107.5}, "dipole_e_Å": 0.02}, "the free molecule": {"bonded_neighbours_Å": {"C68": "H77 1.11, O69 1.20, C67 1.50", "O69": "C68 1.20"}, "bader_charges_e": {"C68": 1.07, "O69": -1.17}, "homo_lumo_gap_eV": {"r²SCAN+rVV10": 4.53}}, "the bound molecule": {"bonded_neighbours_Å": {"Co49": "C68 1.99, O69 2.07, 9 Co at 2.41 to 2.57", "Co53": "O69 2.01, 9 Co at 2.42 to 2.57", "C68": "H77 1.09, O69 1.37, C67 1.50, Co49 1.99", "O69": "C68 1.37, Co53 2.01, Co54 2.02, Co49 2.07"}, "bader_charges_e": {"Co49": 0.12, "Co53": 0.18, "C68": 0.44, "O69": -1.15, "sum over the atoms from the gas": -0.57}, "moments_muB": {"cell": 114.58, "Co49": 1.45, "Co53": 1.85, "C68": -0.1, "O69": 0.07}, "work_function_eV": 4.21, "dipole_e_Å": 0.44}}, "vibrations": {"method": "r²SCAN+rVV10, harmonic, with imaginary wavenumbers written as negative", "moving_atoms": "C4H8O", "zero_point_energy_less_the_reactants_eV": 0.02, "wavenumbers_per_cm": [3098, 3089, 3057, 3047, 3035, 3017, 3008, 2867, 1497, 1492, 1480, 1415, 1400, 1371, 1348, 1318, 1279, 1255, 1150, 1129, 1094, 1040, 989, 895, 866, 787, 746, 563, 460, 370, 326, 254, 252, 192, 157, 94, 82, 41, 16]}, "positions_Å": "Co49 1.17 0.68 12.11; Co53 3.74 0.68 12.05; Co54 2.45 2.89 12.07; C65 3.04 -1.39 16.87; C66 2.64 -0.13 16.12; C67 1.86 -0.46 14.85; C68 1.49 0.77 14.07; O69 2.53 1.44 13.48; H70 3.59 -1.15 17.78; H71 3.67 -2.02 16.25; H72 2.16 -1.97 17.16; H73 2.02 0.52 16.76; H74 3.53 0.45 15.85; H75 0.94 -1.01 15.08; H76 2.48 -1.13 14.23; H77 0.78 1.44 14.55"}, "reactions": [{"sort": "scission of one of its C–H bonds", "equation": "butanal → C₄H₇O* + H*, by C–H scission", "reacting_bonds": {"where_the_path's_search_began": "at a C bonded to one C, one H and one O, over one Co atom", "bonds_to_break": ["C68–H77"], "pairs_that_the_search_drew_together": ["H77–Co52", "C68–Co52"]}, "outcome": "One saddle was found on the path.", "values": [{"quantity": "barrier, from the bound molecule to the highest saddle", "eV": {"r²SCAN+rVV10": 0.23, "optB88-vdW": 0.2, "rev-vdW-DF2": 0.14, "RPBE": 0.33}, "agreement": "The slab's 3 methods with dispersion span 0.09 eV, or 39% of r²SCAN+rVV10's value."}, {"quantity": "energy of the highest saddle, from the reactants apart", "eV": {"r²SCAN+rVV10": -1.11, "optB88-vdW": -0.85, "rev-vdW-DF2": -0.89, "RPBE": 0.43}}, {"quantity": "reaction energy with all the products on the surface, from the reactants apart", "eV": {"r²SCAN+rVV10": -1.61, "optB88-vdW": -1.36, "rev-vdW-DF2": -1.39, "RPBE": -0.05}}], "notes": ["In the potential, 5 of the 30 paths that were found reached the product with no saddle."], "states": [{"state": "the path's start", "is": "a minimum", "energy_eV": -1.28, "lengths_Å": {"C68–H77": 1.16, "H77–Co52": 1.75, "C68–Co52": 2.15}, "bonded_neighbours_Å": {"Co52": "H77 1.75, C68 2.15, 9 Co at 2.42 to 2.60", "C68": "H77 1.16, O69 1.35, C67 1.52, Co53 2.06, Co52 2.15", "H77": "C68 1.16, Co52 1.75"}, "bader_charges_e": {"Co52": 0.05, "C68": 0.38, "H77": -0.02, "sum over the atoms from the gas": -0.66}, "moments_muB": {"cell": 114.7, "Co52": 1.59, "C68": -0.04, "H77": -0.01}, "work_function_eV": 4.31, "dipole_e_Å": 0.4, "other_bonds_since_the_reactants": "Co53–C68, Co53–O69 and Co56–O69 formed"}, {"state": "the saddle", "is": "a saddle", "energy_eV": -1.11, "lengths_Å": {"C68–H77": 1.49, "H77–Co52": 1.55, "C68–Co52": 1.9}, "imaginary_wavenumber_per_cm": 772, "bonded_neighbours_Å": {"Co52": "H77 1.55, C68 1.90, 9 Co at 2.41 to 2.62", "C68": "O69 1.32, C67 1.51, Co52 1.90, Co53 2.17", "H77": "Co52 1.55"}, "bader_charges_e": {"Co52": 0.03, "C68": 0.43, "H77": -0.09, "sum over the atoms from the gas": -0.69}, "moments_muB": {"cell": 114.41, "Co52": 1.12, "C68": -0.06, "H77": 0.0}, "work_function_eV": 4.33, "dipole_e_Å": 0.38, "other_bonds_since_the_reactants": "Co53–C68, Co53–O69 and Co56–O69 formed"}, {"state": "the path's end", "is": "a minimum", "energy_eV": -1.61, "lengths_Å": {"C68–H77": 2.49, "H77–Co52": 1.67, "C68–Co52": 1.89}, "bonded_neighbours_Å": {"Co52": "H77 1.67, C68 1.89, 9 Co at 2.42 to 2.60", "C68": "O69 1.31, C67 1.51, Co52 1.89, Co53 2.08", "H77": "Co52 1.67, Co63 1.76, Co51 1.80"}, "bader_charges_e": {"Co52": 0.15, "C68": 0.4, "H77": -0.33, "sum over the atoms from the gas": -0.95}, "moments_muB": {"cell": 114.16, "Co52": 1.16, "C68": -0.12, "H77": -0.01}, "work_function_eV": 4.39, "dipole_e_Å": 0.35, "other_bonds_since_the_reactants": "Co51–H77, Co53–C68, Co53–O69, Co56–O69 and Co63–H77 formed"}], "vibrations_at_its_top": {"method": "r²SCAN+rVV10, harmonic, with imaginary wavenumbers written as negative", "moving_atoms": "C4H8O", "zero_point_energy_less_the_reactants_eV": -0.12, "wavenumbers_per_cm": [3093, 3080, 3058, 3032, 3011, 2981, 2941, 1778, 1485, 1483, 1457, 1443, 1402, 1366, 1329, 1297, 1243, 1216, 1102, 1088, 1062, 966, 895, 844, 782, 702, 599, 530, 371, 347, 292, 250, 213, 157, 143, 89, 62, 32, -763]}, "positions_Å": {"the saddle": "Co52 -2.54 7.08 12.09; Co53 -1.22 9.25 12.13; Co56 0.08 7.11 12.09; C65 -1.33 10.37 15.66; C66 -2.70 9.80 15.32; C67 -2.72 8.32 14.94; C68 -1.96 7.93 13.69; O69 -0.65 8.07 13.72; H70 -1.43 11.40 16.02; H71 -0.67 10.39 14.79; H72 -0.84 9.78 16.44; H73 -3.37 9.91 16.18; H74 -3.16 10.38 14.50; H75 -3.75 7.98 14.82; H76 -2.28 7.73 15.76; H77 -2.29 6.49 13.50", "the path's end": "Co51 -1.23 4.97 12.01; Co52 -2.54 7.09 12.13; Co53 -1.23 9.28 12.11; Co56 0.06 7.12 12.10; Co63 -3.71 4.97 12.01; C65 -1.38 10.39 15.68; C66 -2.74 9.80 15.36; C67 -2.72 8.33 14.90; C68 -1.96 8.06 13.63; O69 -0.65 8.10 13.72; H70 -1.49 11.40 16.07; H71 -0.75 10.45 14.79; H72 -0.85 9.79 16.42; H73 -3.39 9.85 16.24; H74 -3.24 10.40 14.58; H75 -3.75 7.97 14.77; H76 -2.25 7.71 15.68; H77 -2.50 5.70 13.06"}}], "rates": {"about": "Rates are by transition-state theory, from each named method's energies on r²SCAN+rVV10's structures, with a value for each temperature. The spread is the range of the methods' logarithms. rev-vdW-DF2 and optB88-vdW are close kin, so their agreement shows little. Gases are ideal, with their translation, rigid rotation, symmetry number and spin. Calculated vibrations are r²SCAN+rVV10's harmonic ones, of the whole molecule and of the surface's light atoms that it engages. A small imaginary one counts as real, and any under 50 cm⁻¹ is raised to that. Every site is taken to cover 0.2 nm², to match the calculated one, to ignore its neighbours and to trap each molecule that strikes it while it's empty. Desorption follows from that by detailed balance. “At once” marks a constant over kT/h, about 10¹³ s⁻¹, where this theory fails and no spread is given. A reaction's rate is how fast an unreacted site is converted for good, if that were its only reaction. A product can fall back until its by-product leaves, or until a further step uses it up, which is assumed to take a second. Only the time that a site spends unreacted is counted, so a rate can exceed that step's. An H atom that splits off an arriving molecule on a metal is assumed not to return. The rate includes the wait for a molecule, so it can't exceed the collisions, and methods that all reach that limit may still differ on the barrier. Tunnelling, other conformers and a weakly bound molecule's free gliding are left out, so the spread isn't the whole error. These are single steps on an ideal face, and not rates of growth.", "celsius": [150, 250, 350, 450], "gas_pressure_Pa": 10, "log10_collisions_with_a_site_per_second": [4.5, 4.4, 4.4, 4.4], "the_whole_molecule": {"vibrations": "calculated", "entropy_of_adsorption_J_per_mol_K_at_250_C_and_1_bar": -188, "desorption": {"log10_prefactor_per_second_at_250_C": 18.0, "arrhenius_activation_energy_eV_at_250_C": {"r²SCAN+rVV10": 1.26, "rev-vdW-DF2": 0.95, "optB88-vdW": 0.97}, "log10_rate_constant_per_second": {"r²SCAN+rVV10": [3.0, 5.9, 7.8, 9.2], "rev-vdW-DF2": [6.7, 8.9, 10.4, 11.4], "optB88-vdW": [6.4, 8.6, 10.1, 11.2], "spread": [3.7, 3.0, 2.6, 2.2]}}, "log10_share_of_sites_taken_if_it_did_not_react": {"r²SCAN+rVV10": [0.0, -1.5, -3.4, -4.8], "rev-vdW-DF2": [-2.2, -4.5, -6.0, -7.0], "optB88-vdW": [-1.9, -4.2, -5.7, -6.8], "spread": [2.2, 3.0, 2.6, 2.2]}}, "reactions": [{"equation": "butanal → C₄H₇O* + H*, by C–H scission", "note": "By r²SCAN+rVV10 at 250 °C its H could return within a second, so its rate holds only if that H is carried off.", "vibrations": "calculated", "over_its_transition_state_from_the_bound_molecule": {"log10_prefactor_per_second_at_250_C": 13.0, "arrhenius_activation_energy_eV_at_250_C": {"r²SCAN+rVV10": 0.11, "rev-vdW-DF2": 0.03, "optB88-vdW": 0.09}, "log10_rate_constant_per_second": {"r²SCAN+rVV10": [11.6, 11.8, 12.0, 12.2], "rev-vdW-DF2": [12.7, 12.7, 12.7, 12.8], "optB88-vdW": [11.9, 12.1, 12.2, 12.3], "spread": [1.1, 0.9, 0.7, 0.6]}}, "log10_reverse_rate_constant_per_second": {"r²SCAN+rVV10": [7.2, 8.3, 9.1, 9.7], "rev-vdW-DF2": [7.2, 8.3, 9.1, 9.7], "optB88-vdW": [7.1, 8.2, 9.0, 9.6], "spread": [0.1, 0.1, 0.1, 0.1]}, "log10_chance_that_a_colliding_molecule_reacts_before_it_leaves": {"r²SCAN+rVV10": [0.0, 0.0, 0.0, 0.0], "rev-vdW-DF2": [0.0, 0.0, 0.0, 0.0], "optB88-vdW": [0.0, 0.0, 0.0, 0.0], "spread": [0.0, 0.0, 0.0, 0.0]}, "log10_rate_per_site_per_second": {"r²SCAN+rVV10": [4.5, 4.4, 4.4, 4.4], "rev-vdW-DF2": [4.5, 4.4, 4.4, 4.3], "optB88-vdW": [4.5, 4.4, 4.4, 4.3], "spread": [0.0, 0.0, 0.0, 0.1]}}]}, "run_times": ["placing of the adsorbate's starts, by geometry alone: 4 s on 4 vCPUs (Intel Xeon).", "relaxations with a learned potential, and not DFT, 2 runs (77 atoms): 1 to 24 s each on one shared H100.", "anneals by molecular dynamics, and relaxations with a learned potential, and not DFT, 2 runs (77 atoms): 45 to 59 s each on one shared H100.", "search for poses with the learned potential PET-MAD-S 1.6.0 and D3 (77 atoms): 1,099 s on 16 vCPUs (Intel Xeon).", "search for poses with the learned potential PET-OMat-S 1.0.0 and D3 (77 atoms): 627 s on 16 vCPUs (Intel Xeon).", "r²SCAN+rVV10 relaxation in our DFT code, with the learned potential PET-OMat choosing the steps (64 atoms): 380 s on 16 vCPUs (AMD EPYC).", "r²SCAN+rVV10 single point in our DFT code, with a search for lower electronic states, 6 runs (64 to 77 atoms): 348 to 1,525 s each on 16 vCPUs (AMD EPYC, Intel Xeon).", "r²SCAN+rVV10 relaxation of a molecule in our DFT code, with the learned potential PET-MAD choosing the steps (13 atoms): 31 s on 8 vCPUs (AMD EPYC).", "r²SCAN+rVV10 single point of a molecule in our DFT code, with a search for lower electronic states (13 atoms): 35 s on 8 vCPUs (AMD EPYC).", "r²SCAN+rVV10 relaxation in our DFT code, with the learned potential PET-MAD choosing the steps, 7 runs (77 atoms): 566 to 1,649 s each on 16 vCPUs (AMD EPYC, Intel Xeon).", "search for the step's paths with the learned potential PET-MAD and D3(BJ) (77 atoms): 2,126 s on 32 vCPUs (Intel Xeon).", "r²SCAN+rVV10 search for saddles and their ends in our DFT code, with the learned potential PET-MAD choosing the steps (77 atoms): 5,853 s on 32 vCPUs (AMD EPYC).", "rev-vdW-DF2 single point of a molecule in our DFT code, with a search for lower electronic states (13 atoms): 27 s on 8 vCPUs (AMD EPYC).", "optB88-vdW single point of a molecule in our DFT code, with a search for lower electronic states (13 atoms): 20 s on 8 vCPUs (AMD EPYC).", "RPBE single point of a molecule in our DFT code, with a search for lower electronic states (13 atoms): 12 s on 8 vCPUs (AMD EPYC).", "rev-vdW-DF2 single point in our DFT code, with a search for lower electronic states, 2 runs (64 to 77 atoms): 185 to 188 s each on 16 vCPUs (AMD EPYC).", "optB88-vdW single point in our DFT code, with a search for lower electronic states, 2 runs (64 to 77 atoms): 155 to 701 s each on 16 vCPUs (AMD EPYC, Intel Xeon).", "RPBE single point in our DFT code, with a search for lower electronic states, 2 runs (64 to 77 atoms): 143 to 176 s each on 16 vCPUs (AMD EPYC).", "rev-vdW-DF2 single points on 3 structures in our DFT code, with a search for lower electronic states (77 atoms): 1,463 s on 16 vCPUs (Intel Xeon).", "optB88-vdW single points on 3 structures in our DFT code, with a search for lower electronic states (77 atoms): 768 s on 16 vCPUs (Intel Xeon).", "RPBE single points on 3 structures in our DFT code, with a search for lower electronic states (77 atoms): 591 s on 16 vCPUs (AMD EPYC).", "r²SCAN+rVV10 force constants by finite differences in our DFT code, 9 runs (77 atoms): 1,696 to 5,829 s each on 16 vCPUs (AMD EPYC, Intel Xeon).", "r²SCAN+rVV10 force constants by finite differences in our DFT code (13 atoms): 413 s on 8 vCPUs (AMD EPYC)."]}